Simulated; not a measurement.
{"material": "amorphous Sc₀.₈Hf₀.₂O₁.₆ on 4H-SiC", "family": "amorphous insulators on GaN and silicon carbide", "design": {"channel": "4H-SiC", "host": "Sc", "guest": "Hf", "share": 0.2, "nitrogen": 0}, "what": "one periodic stack of amorphous Sc₀.₈Hf₀.₂O₁.₆ and 4H-SiC(0001), with two interfaces", "formula": "Hf8Sc32C120H24O76Si120", "method": "Quenched from the melt with the learned potential PET-MAD, and partly relaxed in r²SCAN with the channel's inner planes held. The barriers use this stack's line-up, HSE06 edges for the channel, and dielectric-dependent PBE0 edges for the vibrating glass. The channel is two mirrored halves, whose backs are capped with hydrogen and face each other across a gap.", "check_against_measurements": {"summary": "Barriers for holes were compared with 18 photoemission values from three groups, mostly of simple oxides on GaN. A change of insulator within one group's values was 0.63 eV off, against 1.03 eV for predicting no change, but among the metal oxides alone it was hardly better than predicting no change. Barriers for electrons failed the same check (1.6 eV off, no better than no change), and oxynitrides, the interface's own dipole and the other properties are unchecked.", "properties": {"barrier for holes": {"bar": "missed, with an error in a change of 0.63 eV, where 0.5 was allowed and predicting no change gives 1.03", "least_change_taken_as_resolved": "0.65 eV"}}, "failed": {"barrier for electrons": "an error in a change of 1.63 eV, against a bar of 0.50 and 1.60 for predicting no change"}}, "known_limit": "Against 12 measured cases on GaN and SiC, ten of this method's conduction edges were within about 0.8 eV, as often high as low. MgO's was about 3 eV too low, and that of an oxide of Al and Ti 1.5 eV too high. So a change in the barrier for electrons between insulators was no better than predicting none.", "caveats": ["By our own rule, a cell is partly crystallised if its cations' strongest Bragg peak is over half a perfect crystal's. Glassy ones have 0.15 to 0.4 of it, and some lie between.", "The hybrid's gaps of these glasses can miss those of real films by about 2 eV either way. Silica's is 9.9 eV against a measured 8.9 (Afanas'ev and Stesmans, 2000), and MgO's barriers on GaN are 2.3 eV for holes and 0.1 for electrons, against a measured 1.2 and 2.8 (Supardan and colleagues, 2019)."], "quench_ps": 13.8, "partly_crystallised": false, "strongest_bragg_peak_of_the_cations": 0.354, "barriers_ev": {"electrons": 0.7, "holes": 2.137}, "r2scan_gap_at_one_k_point_ev": 2.399, "largest_force_left_ev_angstrom": 0.04, "structure_from_learned_potential": {"lattice_angstrom": [[9.228, 5.328, 0.0], [-9.228, 5.328, 0.0], [0.0, 0.0, 46.345]], "sites_fractional": [["Si", 0.9996, 0.5018, 0.5906], ["Si", 0.1665, 0.838, 0.5912], ["Si", 0.002, 0.0026, 0.5922], ["Si", 0.1704, 0.3383, 0.5917], ["Si", 0.3363, 0.6683, 0.5915], ["Si", 0.3361, 0.1683, 0.5919], ["Si", 0.5022, 0.5064, 0.5901], ["Si", 0.6697, 0.8359, 0.5916], ["Si", 0.5016, 0.0018, 0.5914], ["Si", 0.67, 0.3333, 0.5918], ["Si", 0.8339, 0.6681, 0.5907], ["Si", 0.8351, 0.1659, 0.5916], ["C", 0.1686, 0.6701, 0.5786], ["C", 0.335, 0.002, 0.5779], ["C", 0.1689, 0.1689, 0.5788], ["C", 0.3342, 0.5028, 0.5768], ["C", 0.5024, 0.8354, 0.5782], ["C", 0.5024, 0.3358, 0.5788], ["C", 0.6696, 0.6707, 0.5772], ["C", 0.836, 0.0012, 0.5781], ["C", 0.6687, 0.1666, 0.5778], ["C", 0.8331, 0.5011, 0.5774], ["C", 0.0001, 0.8361, 0.5776], ["C", 0.0009, 0.3344, 0.5782], ["Si", 0.1671, 0.6674, 0.5373], ["Si", 0.3336, 0.0003, 0.5371], ["Si", 0.167, 0.1669, 0.5374], ["Si", 0.3332, 0.5004, 0.5367], ["Si", 0.5005, 0.8336, 0.5372], ["Si", 0.5003, 0.3335, 0.5374], ["Si", 0.6673, 0.6676, 0.5368], ["Si", 0.8338, 0.0001, 0.5372], ["Si", 0.6671, 0.1666, 0.5371], ["Si", 0.8329, 0.4999, 0.5369], ["Si", 0.9999, 0.834, 0.537], ["Si", 0.0, 0.3333, 0.5372], ["C", 0.1667, 0.5, 0.5235], ["C", 0.3333, 0.8333, 0.5235], ["C", 0.1667, 1.0, 0.5235], ["C", 0.3333, 0.3333, 0.5235], ["C", 0.5, 0.6667, 0.5235], ["C", 0.5, 0.1667, 0.5235], ["C", 0.6667, 0.5, 0.5235], ["C", 0.8333, 0.8333, 0.5235], ["C", 0.6667, 1.0, 0.5235], ["C", 0.8333, 0.3333, 0.5235], ["C", 0.0, 0.6667, 0.5235], ["C", 0.0, 0.1667, 0.5235], ["Si", 0.1667, 0.5, 0.4827], ["Si", 0.3333, 0.8333, 0.4827], ["Si", 0.1667, 1.0, 0.4827], ["Si", 0.3333, 0.3333, 0.4827], ["Si", 0.5, 0.6667, 0.4827], ["Si", 0.5, 0.1667, 0.4827], ["Si", 0.6667, 0.5, 0.4827], ["Si", 0.8333, 0.8333, 0.4827], ["Si", 0.6667, 1.0, 0.4827], ["Si", 0.8333, 0.3333, 0.4827], ["Si", 0.0, 0.6667, 0.4827], ["Si", 0.0, 0.1667, 0.4827], ["C", 0.1667, 0.6667, 0.469], ["C", 0.3333, 0.0, 0.469], ["C", 0.1667, 0.1667, 0.469], ["C", 0.3333, 0.5, 0.469], ["C", 0.5, 0.8333, 0.469], ["C", 0.5, 0.3333, 0.469], ["C", 0.6667, 0.6667, 0.469], ["C", 0.8333, 0.0, 0.469], ["C", 0.6667, 0.1667, 0.469], ["C", 0.8333, 0.5, 0.469], ["C", 0.0, 0.8333, 0.469], ["C", 0.0, 0.3333, 0.469], ["Si", 0.1667, 0.6667, 0.4283], ["Si", 0.3333, 0.0, 0.4283], ["Si", 0.1667, 0.1667, 0.4283], ["Si", 0.3333, 0.5, 0.4283], ["Si", 0.5, 0.8333, 0.4283], ["Si", 0.5, 0.3333, 0.4283], ["Si", 0.6667, 0.6667, 0.4283], ["Si", 0.8333, 0.0, 0.4283], ["Si", 0.6667, 0.1667, 0.4283], ["Si", 0.8333, 0.5, 0.4283], ["Si", 0.0, 0.8333, 0.4283], ["Si", 0.0, 0.3333, 0.4283], ["C", 1.0, 0.5, 0.4149], ["C", 0.1667, 0.8333, 0.4149], ["C", 0.0, 0.0, 0.4149], ["C", 0.1667, 0.3333, 0.4149], ["C", 0.3333, 0.6667, 0.4149], ["C", 0.3333, 0.1667, 0.4149], ["C", 0.5, 0.5, 0.4149], ["C", 0.6667, 0.8333, 0.4149], ["C", 0.5, 1.0, 0.4149], ["C", 0.6667, 0.3333, 0.4149], ["C", 0.8333, 0.6667, 0.4149], ["C", 0.8333, 0.1667, 0.4149], ["Si", 1.0, 0.5, 0.374], ["Si", 0.1667, 0.8333, 0.374], ["Si", 0.0, 0.0, 0.374], ["Si", 0.1667, 0.3333, 0.374], ["Si", 0.3333, 0.6667, 0.374], ["Si", 0.3333, 0.1667, 0.374], ["Si", 0.5, 0.5, 0.374], ["Si", 0.6667, 0.8333, 0.374], ["Si", 0.5, 1.0, 0.374], ["Si", 0.6667, 0.3333, 0.374], ["Si", 0.8333, 0.6667, 0.374], ["Si", 0.8333, 0.1667, 0.374], ["C", 0.1667, 0.6667, 0.3604], ["C", 0.3333, 0.0, 0.3604], ["C", 0.1667, 0.1667, 0.3604], ["C", 0.3333, 0.5, 0.3604], ["C", 0.5, 0.8333, 0.3604], ["C", 0.5, 0.3333, 0.3604], ["C", 0.6667, 0.6667, 0.3604], ["C", 0.8333, 0.0, 0.3604], ["C", 0.6667, 0.1667, 0.3604], ["C", 0.8333, 0.5, 0.3604], ["C", 0.0, 0.8333, 0.3604], ["C", 0.0, 0.3333, 0.3604], ["H", 0.1667, 0.6667, 0.3373], ["H", 0.3333, 0.0, 0.3373], ["H", 0.1667, 0.1667, 0.3373], ["H", 0.3333, 0.5, 0.3373], ["H", 0.5, 0.8333, 0.3373], ["H", 0.5, 0.3333, 0.3373], ["H", 0.6667, 0.6667, 0.3373], ["H", 0.8333, 0.0, 0.3373], ["H", 0.6667, 0.1667, 0.3373], ["H", 0.8333, 0.5, 0.3373], ["H", 0.0, 0.8333, 0.3373], ["H", 0.0, 0.3333, 0.3373], ["Si", 0.9968, 0.5, 0.9988], ["Si", 0.163, 0.8336, 0.9983], ["Si", 0.9965, 0.001, 0.999], ["Si", 0.1668, 0.3349, 0.9987], ["Si", 0.327, 0.6635, 0.9972], ["Si", 0.3291, 0.1707, 0.0006], ["Si", 0.4989, 0.5044, 0.9996], ["Si", 0.6643, 0.8361, 0.002], ["Si", 0.4958, 0.9971, 0.0005], ["Si", 0.6609, 0.3327, 0.0001], ["Si", 0.828, 0.6688, 0.0003], ["Si", 0.8307, 0.1695, 0.9983], ["C", 0.1635, 0.6671, 0.0123], ["C", 0.3302, 0.0015, 0.0126], ["C", 0.1623, 0.1676, 0.0131], ["C", 0.3314, 0.5009, 0.0129], ["C", 0.4935, 0.8303, 0.0133], ["C", 0.4976, 0.3366, 0.0136], ["C", 0.6635, 0.6681, 0.0142], ["C", 0.8322, 0.0043, 0.0132], ["C", 0.6636, 0.1665, 0.0133], ["C", 0.8298, 0.5003, 0.0124], ["C", 0.9973, 0.8341, 0.0132], ["C", 0.9987, 0.3339, 0.0123], ["Si", 0.1662, 0.6667, 0.0535], ["Si", 0.3325, 1.0, 0.054], ["Si", 0.1657, 0.1669, 0.0541], ["Si", 0.3329, 0.5003, 0.0538], ["Si", 0.4981, 0.8322, 0.0542], ["Si", 0.4996, 0.3341, 0.0544], ["Si", 0.666, 0.6666, 0.0547], ["Si", 0.8337, 0.0014, 0.0541], ["Si", 0.6664, 0.1666, 0.0542], ["Si", 0.8331, 0.5002, 0.0539], ["Si", 0.9998, 0.8335, 0.054], ["Si", 0.9999, 0.3333, 0.0537], ["C", 0.1667, 0.5, 0.0678], ["C", 0.3333, 0.8333, 0.0678], ["C", 0.1667, 1.0, 0.0678], ["C", 0.3333, 0.3333, 0.0678], ["C", 0.5, 0.6667, 0.0678], ["C", 0.5, 0.1667, 0.0678], ["C", 0.6667, 0.5, 0.0678], ["C", 0.8333, 0.8333, 0.0678], ["C", 0.6667, 1.0, 0.0678], ["C", 0.8333, 0.3333, 0.0678], ["C", 0.0, 0.6667, 0.0678], ["C", 0.0, 0.1667, 0.0678], ["Si", 0.1667, 0.5, 0.1087], ["Si", 0.3333, 0.8333, 0.1087], ["Si", 0.1667, 1.0, 0.1087], ["Si", 0.3333, 0.3333, 0.1087], ["Si", 0.5, 0.6667, 0.1087], ["Si", 0.5, 0.1667, 0.1087], ["Si", 0.6667, 0.5, 0.1087], ["Si", 0.8333, 0.8333, 0.1087], ["Si", 0.6667, 1.0, 0.1087], ["Si", 0.8333, 0.3333, 0.1087], ["Si", 0.0, 0.6667, 0.1087], ["Si", 0.0, 0.1667, 0.1087], ["C", 0.1667, 0.6667, 0.1223], ["C", 0.3333, 0.0, 0.1223], ["C", 0.1667, 0.1667, 0.1223], ["C", 0.3333, 0.5, 0.1223], ["C", 0.5, 0.8333, 0.1223], ["C", 0.5, 0.3333, 0.1223], ["C", 0.6667, 0.6667, 0.1223], ["C", 0.8333, 0.0, 0.1223], ["C", 0.6667, 0.1667, 0.1223], ["C", 0.8333, 0.5, 0.1223], ["C", 0.0, 0.8333, 0.1223], ["C", 0.0, 0.3333, 0.1223], ["Si", 0.1667, 0.6667, 0.163], ["Si", 0.3333, 0.0, 0.163], ["Si", 0.1667, 0.1667, 0.163], ["Si", 0.3333, 0.5, 0.163], ["Si", 0.5, 0.8333, 0.163], ["Si", 0.5, 0.3333, 0.163], ["Si", 0.6667, 0.6667, 0.163], ["Si", 0.8333, 0.0, 0.163], ["Si", 0.6667, 0.1667, 0.163], ["Si", 0.8333, 0.5, 0.163], ["Si", 0.0, 0.8333, 0.163], ["Si", 0.0, 0.3333, 0.163], ["C", 1.0, 0.5, 0.1765], ["C", 0.1667, 0.8333, 0.1765], ["C", 0.0, 0.0, 0.1765], ["C", 0.1667, 0.3333, 0.1765], ["C", 0.3333, 0.6667, 0.1765], ["C", 0.3333, 0.1667, 0.1765], ["C", 0.5, 0.5, 0.1765], ["C", 0.6667, 0.8333, 0.1765], ["C", 0.5, 1.0, 0.1765], ["C", 0.6667, 0.3333, 0.1765], ["C", 0.8333, 0.6667, 0.1765], ["C", 0.8333, 0.1667, 0.1765], ["Si", 1.0, 0.5, 0.2173], ["Si", 0.1667, 0.8333, 0.2173], ["Si", 0.0, 0.0, 0.2173], ["Si", 0.1667, 0.3333, 0.2173], ["Si", 0.3333, 0.6667, 0.2173], ["Si", 0.3333, 0.1667, 0.2173], ["Si", 0.5, 0.5, 0.2173], ["Si", 0.6667, 0.8333, 0.2173], ["Si", 0.5, 1.0, 0.2173], ["Si", 0.6667, 0.3333, 0.2173], ["Si", 0.8333, 0.6667, 0.2173], ["Si", 0.8333, 0.1667, 0.2173], ["C", 0.1667, 0.6667, 0.2309], ["C", 0.3333, 0.0, 0.2309], ["C", 0.1667, 0.1667, 0.2309], ["C", 0.3333, 0.5, 0.2309], ["C", 0.5, 0.8333, 0.2309], ["C", 0.5, 0.3333, 0.2309], ["C", 0.6667, 0.6667, 0.2309], ["C", 0.8333, 0.0, 0.2309], ["C", 0.6667, 0.1667, 0.2309], ["C", 0.8333, 0.5, 0.2309], ["C", 0.0, 0.8333, 0.2309], ["C", 0.0, 0.3333, 0.2309], ["H", 0.1667, 0.6667, 0.254], ["H", 0.3333, 0.0, 0.254], ["H", 0.1667, 0.1667, 0.254], ["H", 0.3333, 0.5, 0.254], ["H", 0.5, 0.8333, 0.254], ["H", 0.5, 0.3333, 0.254], ["H", 0.6667, 0.6667, 0.254], ["H", 0.8333, 0.0, 0.254], ["H", 0.6667, 0.1667, 0.254], ["H", 0.8333, 0.5, 0.254], ["H", 0.0, 0.8333, 0.254], ["H", 0.0, 0.3333, 0.254], ["O", 0.8394, 0.1596, 0.6273], ["O", 0.4172, 0.2311, 0.9106], ["O", 0.5149, 0.4915, 0.6745], ["O", 0.3261, 0.781, 0.7307], ["O", 0.2549, 0.4101, 0.9062], ["O", 0.5346, 0.5483, 0.9049], ["Sc", 0.6816, 0.6598, 0.6567], ["Sc", 0.1599, 0.4854, 0.937], ["O", 0.3569, 0.6617, 0.6819], ["Sc", 0.0006, 0.6694, 0.6523], ["O", 0.1472, 0.8436, 0.6801], ["O", 0.8165, 0.6782, 0.9647], ["Sc", 0.1544, 0.7378, 0.7666], ["O", 0.8765, 0.1784, 0.6841], ["O", 0.3101, 0.646, 0.9622], ["O", 0.8436, 0.6594, 0.6821], ["O", 0.519, 0.1352, 0.7363], ["Sc", 0.989, 0.8339, 0.9435], ["O", 0.7659, 0.2024, 0.7856], ["Sc", 0.6598, 0.626, 0.7572], ["Sc", 0.5186, 0.1705, 0.6555], ["O", 0.8135, 0.3292, 0.7363], ["O", 0.5063, 0.5296, 0.6248], ["Hf", 0.5189, 0.7271, 0.8099], ["Sc", 0.3821, 0.4505, 0.8707], ["Sc", 0.3361, 0.1326, 0.825], ["O", 0.6384, 0.16, 0.9168], ["Sc", 0.8202, 0.4853, 0.7091], ["O", 0.675, 0.8411, 0.6276], ["O", 0.8335, 0.7532, 0.9113], ["Hf", 0.1846, 0.5428, 0.8166], ["O", 0.5064, 0.5157, 0.9636], ["O", 0.4654, 0.0937, 0.8509], ["O", 0.2373, 0.3461, 0.6858], ["O", 0.9878, 0.4221, 0.9084], ["O", 0.0168, 0.6413, 0.7287], ["O", 0.267, 0.2707, 0.7395], ["O", 0.7603, 0.2812, 0.8534], ["O", 0.9933, 0.9943, 0.9637], ["Sc", 0.8168, 0.3521, 0.936], ["Sc", 0.6355, 0.1357, 0.8238], ["Hf", 0.5193, 0.7829, 0.7215], ["O", 0.635, 0.4428, 0.7332], ["O", 0.9897, 0.4859, 0.9632], ["O", 0.5002, 0.0022, 0.6272], ["Sc", 0.3598, 0.3569, 0.9354], ["O", 0.8194, 0.1731, 0.9624], ["Hf", 0.9112, 0.4622, 0.8714], ["O", 0.5895, 0.7765, 0.7676], ["O", 0.7563, 0.4475, 0.9011], ["O", 0.4662, 0.5103, 0.7875], ["O", 0.0592, 0.8064, 0.7935], ["O", 0.6756, 0.3181, 0.6269], ["Sc", 0.0874, 0.2226, 0.7151], ["Sc", 0.5744, 0.2496, 0.8822], ["O", 0.4951, 0.9924, 0.9646], ["O", 0.0065, 0.0078, 0.6284], ["Sc", 0.9897, 0.8181, 0.7124], ["Sc", 0.5655, 0.4524, 0.8181], ["O", 0.3348, 0.1886, 0.9653], ["Sc", 0.2738, 0.3134, 0.7829], ["O", 0.0215, 0.0166, 0.6856], ["O", 0.3228, 0.7214, 0.7957], ["O", 0.6572, 0.6695, 0.8333], ["O", 0.8347, 0.6685, 0.6263], ["O", 0.6559, 0.8282, 0.6801], ["O", 0.1641, 0.9276, 0.7395], ["Hf", 0.6513, 0.6989, 0.9351], ["O", 0.1526, 0.8471, 0.6266], ["Sc", 0.6416, 0.297, 0.7632], ["O", 0.6989, 0.299, 0.6811], ["Sc", 0.8542, 0.0156, 0.6594], ["O", 0.1192, 0.3495, 0.797], ["O", 0.9889, 0.5035, 0.6258], ["O", 0.1002, 0.4119, 0.7305], ["Sc", 0.4763, 0.151, 0.9437], ["O", 0.2131, 0.108, 0.7913], ["O", 0.7383, 0.5432, 0.7894], ["Hf", 0.3381, 0.4899, 0.6549], ["O", 0.5003, 0.5917, 0.7266], ["O", 0.9927, 0.5086, 0.6794], ["O", 0.966, 0.1365, 0.7552], ["O", 0.096, 0.5512, 0.8515], ["O", 0.0408, 0.5332, 0.7839], ["Sc", 0.6571, 0.9962, 0.939], ["O", 0.1848, 0.3545, 0.6266], ["Sc", 0.7206, 0.6041, 0.8789], ["Sc", 0.8666, 0.7191, 0.8147], ["O", 0.8512, 0.7961, 0.7422], ["O", 0.6793, 0.9801, 0.7329], ["O", 0.3359, 0.3122, 0.8313], ["O", 0.8608, 0.8962, 0.7968], ["O", 0.3496, 0.1342, 0.6833], ["Sc", 0.3449, 0.9875, 0.7153], ["O", 0.5293, 0.2428, 0.8018], ["O", 0.1814, 0.3427, 0.9629], ["O", 0.5604, 0.413, 0.8612], ["O", 0.6637, 0.842, 0.9668], ["O", 0.3384, 0.1563, 0.6277], ["Sc", 0.7559, 0.9882, 0.7753], ["O", 0.6499, 0.3231, 0.9643], ["O", 0.8789, 0.6215, 0.8527], ["O", 0.1544, 0.8346, 0.963], ["O", 0.368, 0.5823, 0.8398], ["O", 0.6225, 0.9439, 0.8138], ["Hf", 0.1726, 0.0173, 0.6572], ["Sc", 0.6907, 0.1423, 0.7108], ["Sc", 0.4322, 0.3888, 0.7123], ["O", 0.6287, 0.8447, 0.9134], ["Sc", 0.4957, 0.841, 0.6544], ["O", 0.509, 0.993, 0.6844], ["Sc", 0.0345, 0.9616, 0.7714], ["Sc", 0.162, 0.5923, 0.708], ["O", 0.3479, 0.6698, 0.6271], ["Sc", 0.8658, 0.3271, 0.6543], ["Hf", 0.9673, 0.3334, 0.7661]]}, "structure_after_r2scan": {"lattice_angstrom": [[9.228, 5.328, 0.0], [-9.228, 5.328, 0.0], [0.0, 0.0, 46.345]], "sites_fractional": [["Si", 0.9999, 0.4988, 0.5906], ["Si", 0.1668, 0.835, 0.5912], ["Si", 0.0034, 0.0006, 0.592], ["Si", 0.1709, 0.3357, 0.5918], ["Si", 0.3364, 0.6653, 0.5918], ["Si", 0.3364, 0.1659, 0.5922], ["Si", 0.5032, 0.5042, 0.5904], ["Si", 0.671, 0.8344, 0.5917], ["Si", 0.5019, 0.999, 0.5915], ["Si", 0.6705, 0.3308, 0.592], ["Si", 0.8349, 0.6659, 0.5909], ["Si", 0.836, 0.1635, 0.5915], ["C", 0.169, 0.6675, 0.5788], ["C", 0.3355, 0.9998, 0.5781], ["C", 0.1698, 0.1672, 0.5788], ["C", 0.3351, 0.5004, 0.5771], ["C", 0.5027, 0.8331, 0.5784], ["C", 0.5029, 0.3338, 0.5791], ["C", 0.6705, 0.6688, 0.5776], ["C", 0.837, 0.9993, 0.5781], ["C", 0.6691, 0.1645, 0.578], ["C", 0.8336, 0.499, 0.5776], ["C", 0.0008, 0.8338, 0.5777], ["C", 0.0018, 0.3324, 0.5783], ["Si", 0.1672, 0.6669, 0.5374], ["Si", 0.3336, 0.9999, 0.5372], ["Si", 0.1672, 0.1667, 0.5375], ["Si", 0.3333, 0.5, 0.5368], ["Si", 0.5005, 0.8332, 0.5373], ["Si", 0.5004, 0.3331, 0.5375], ["Si", 0.6675, 0.6674, 0.5369], ["Si", 0.834, 0.9997, 0.5371], ["Si", 0.6671, 0.1661, 0.5372], ["Si", 0.8328, 0.4995, 0.537], ["Si", 0.9999, 0.8335, 0.537], ["Si", 0.0002, 0.3329, 0.5372], ["C", 0.1667, 0.5, 0.5235], ["C", 0.3333, 0.8333, 0.5235], ["C", 0.1667, 1.0, 0.5235], ["C", 0.3333, 0.3333, 0.5235], ["C", 0.5, 0.6667, 0.5235], ["C", 0.5, 0.1667, 0.5235], ["C", 0.6667, 0.5, 0.5235], ["C", 0.8333, 0.8333, 0.5235], ["C", 0.6667, 1.0, 0.5235], ["C", 0.8333, 0.3333, 0.5235], ["C", 0.0, 0.6667, 0.5235], ["C", 0.0, 0.1667, 0.5235], ["Si", 0.1667, 0.5, 0.4827], ["Si", 0.3333, 0.8333, 0.4827], ["Si", 0.1667, 1.0, 0.4827], ["Si", 0.3333, 0.3333, 0.4827], ["Si", 0.5, 0.6667, 0.4827], ["Si", 0.5, 0.1667, 0.4827], ["Si", 0.6667, 0.5, 0.4827], ["Si", 0.8333, 0.8333, 0.4827], ["Si", 0.6667, 1.0, 0.4827], ["Si", 0.8333, 0.3333, 0.4827], ["Si", 0.0, 0.6667, 0.4827], ["Si", 0.0, 0.1667, 0.4827], ["C", 0.1667, 0.6667, 0.469], ["C", 0.3333, 0.0, 0.469], ["C", 0.1667, 0.1667, 0.469], ["C", 0.3333, 0.5, 0.469], ["C", 0.5, 0.8333, 0.469], ["C", 0.5, 0.3333, 0.469], ["C", 0.6667, 0.6667, 0.469], ["C", 0.8333, 0.0, 0.469], ["C", 0.6667, 0.1667, 0.469], ["C", 0.8333, 0.5, 0.469], ["C", 0.0, 0.8333, 0.469], ["C", 0.0, 0.3333, 0.469], ["Si", 0.1667, 0.6667, 0.4283], ["Si", 0.3333, 0.0, 0.4283], ["Si", 0.1667, 0.1667, 0.4283], ["Si", 0.3333, 0.5, 0.4283], ["Si", 0.5, 0.8333, 0.4283], ["Si", 0.5, 0.3333, 0.4283], ["Si", 0.6667, 0.6667, 0.4283], ["Si", 0.8333, 0.0, 0.4283], ["Si", 0.6667, 0.1667, 0.4283], ["Si", 0.8333, 0.5, 0.4283], ["Si", 0.0, 0.8333, 0.4283], ["Si", 0.0, 0.3333, 0.4283], ["C", 1.0, 0.5, 0.4149], ["C", 0.1667, 0.8333, 0.4149], ["C", 0.0, 0.0, 0.4149], ["C", 0.1667, 0.3333, 0.4149], ["C", 0.3333, 0.6667, 0.4149], ["C", 0.3333, 0.1667, 0.4149], ["C", 0.5, 0.5, 0.4149], ["C", 0.6667, 0.8333, 0.4149], ["C", 0.5, 1.0, 0.4149], ["C", 0.6667, 0.3333, 0.4149], ["C", 0.8333, 0.6667, 0.4149], ["C", 0.8333, 0.1667, 0.4149], ["Si", 1.0, 0.5, 0.374], ["Si", 0.1667, 0.8333, 0.374], ["Si", 0.0, 0.0, 0.374], ["Si", 0.1667, 0.3333, 0.374], ["Si", 0.3333, 0.6667, 0.374], ["Si", 0.3333, 0.1667, 0.374], ["Si", 0.5, 0.5, 0.374], ["Si", 0.6667, 0.8333, 0.374], ["Si", 0.5, 1.0, 0.374], ["Si", 0.6667, 0.3333, 0.374], ["Si", 0.8333, 0.6667, 0.374], ["Si", 0.8333, 0.1667, 0.374], ["C", 0.1667, 0.6667, 0.3604], ["C", 0.3333, 0.0, 0.3604], ["C", 0.1667, 0.1667, 0.3604], ["C", 0.3333, 0.5, 0.3604], ["C", 0.5, 0.8333, 0.3604], ["C", 0.5, 0.3333, 0.3604], ["C", 0.6667, 0.6667, 0.3604], ["C", 0.8333, 0.0, 0.3604], ["C", 0.6667, 0.1667, 0.3604], ["C", 0.8333, 0.5, 0.3604], ["C", 0.0, 0.8333, 0.3604], ["C", 0.0, 0.3333, 0.3604], ["H", 0.1667, 0.6667, 0.3373], ["H", 0.3333, 0.0, 0.3373], ["H", 0.1667, 0.1667, 0.3373], ["H", 0.3333, 0.5, 0.3373], ["H", 0.5, 0.8333, 0.3373], ["H", 0.5, 0.3333, 0.3373], ["H", 0.6667, 0.6667, 0.3373], ["H", 0.8333, 0.0, 0.3373], ["H", 0.6667, 0.1667, 0.3373], ["H", 0.8333, 0.5, 0.3373], ["H", 0.0, 0.8333, 0.3373], ["H", 0.0, 0.3333, 0.3373], ["Si", 0.9977, 0.4987, 0.9991], ["Si", 0.1631, 0.8322, 0.9986], ["Si", 0.9966, 0.9995, 0.9993], ["Si", 0.1673, 0.3334, 0.9991], ["Si", 0.3274, 0.6623, 0.9977], ["Si", 0.3297, 0.169, 0.0009], ["Si", 0.4991, 0.503, 0.9999], ["Si", 0.6645, 0.8343, 0.002], ["Si", 0.4966, 0.9959, 0.0008], ["Si", 0.6617, 0.3316, 0.0004], ["Si", 0.8284, 0.6676, 0.0005], ["Si", 0.831, 0.1679, 0.9987], ["C", 0.1639, 0.6662, 0.0125], ["C", 0.3306, 0.0, 0.0127], ["C", 0.1629, 0.1661, 0.0133], ["C", 0.3318, 0.4998, 0.0131], ["C", 0.4943, 0.8293, 0.0135], ["C", 0.4981, 0.3353, 0.0137], ["C", 0.6638, 0.6669, 0.0143], ["C", 0.8322, 0.0026, 0.0133], ["C", 0.664, 0.1657, 0.0135], ["C", 0.8306, 0.4995, 0.0125], ["C", 0.9975, 0.833, 0.0134], ["C", 0.9992, 0.3328, 0.0125], ["Si", 0.1662, 0.6665, 0.0536], ["Si", 0.3325, 0.9997, 0.054], ["Si", 0.1657, 0.1665, 0.0541], ["Si", 0.333, 0.5001, 0.0539], ["Si", 0.4981, 0.8319, 0.0542], ["Si", 0.4997, 0.3339, 0.0544], ["Si", 0.6659, 0.6664, 0.0547], ["Si", 0.8336, 0.0011, 0.0541], ["Si", 0.6664, 0.1664, 0.0542], ["Si", 0.8331, 0.5, 0.0539], ["Si", 0.9997, 0.8332, 0.054], ["Si", 0.0, 0.333, 0.0537], ["C", 0.1667, 0.5, 0.0678], ["C", 0.3333, 0.8333, 0.0678], ["C", 0.1667, 1.0, 0.0678], ["C", 0.3333, 0.3333, 0.0678], ["C", 0.5, 0.6667, 0.0678], ["C", 0.5, 0.1667, 0.0678], ["C", 0.6667, 0.5, 0.0678], ["C", 0.8333, 0.8333, 0.0678], ["C", 0.6667, 1.0, 0.0678], ["C", 0.8333, 0.3333, 0.0678], ["C", 0.0, 0.6667, 0.0678], ["C", 0.0, 0.1667, 0.0678], ["Si", 0.1667, 0.5, 0.1087], ["Si", 0.3333, 0.8333, 0.1087], ["Si", 0.1667, 1.0, 0.1087], ["Si", 0.3333, 0.3333, 0.1087], ["Si", 0.5, 0.6667, 0.1087], ["Si", 0.5, 0.1667, 0.1087], ["Si", 0.6667, 0.5, 0.1087], ["Si", 0.8333, 0.8333, 0.1087], ["Si", 0.6667, 1.0, 0.1087], ["Si", 0.8333, 0.3333, 0.1087], ["Si", 0.0, 0.6667, 0.1087], ["Si", 0.0, 0.1667, 0.1087], ["C", 0.1667, 0.6667, 0.1223], ["C", 0.3333, 0.0, 0.1223], ["C", 0.1667, 0.1667, 0.1223], ["C", 0.3333, 0.5, 0.1223], ["C", 0.5, 0.8333, 0.1223], ["C", 0.5, 0.3333, 0.1223], ["C", 0.6667, 0.6667, 0.1223], ["C", 0.8333, 0.0, 0.1223], ["C", 0.6667, 0.1667, 0.1223], ["C", 0.8333, 0.5, 0.1223], ["C", 0.0, 0.8333, 0.1223], ["C", 0.0, 0.3333, 0.1223], ["Si", 0.1667, 0.6667, 0.163], ["Si", 0.3333, 0.0, 0.163], ["Si", 0.1667, 0.1667, 0.163], ["Si", 0.3333, 0.5, 0.163], ["Si", 0.5, 0.8333, 0.163], ["Si", 0.5, 0.3333, 0.163], ["Si", 0.6667, 0.6667, 0.163], ["Si", 0.8333, 0.0, 0.163], ["Si", 0.6667, 0.1667, 0.163], ["Si", 0.8333, 0.5, 0.163], ["Si", 0.0, 0.8333, 0.163], ["Si", 0.0, 0.3333, 0.163], ["C", 1.0, 0.5, 0.1765], ["C", 0.1667, 0.8333, 0.1765], ["C", 0.0, 0.0, 0.1765], ["C", 0.1667, 0.3333, 0.1765], ["C", 0.3333, 0.6667, 0.1765], ["C", 0.3333, 0.1667, 0.1765], ["C", 0.5, 0.5, 0.1765], ["C", 0.6667, 0.8333, 0.1765], ["C", 0.5, 1.0, 0.1765], ["C", 0.6667, 0.3333, 0.1765], ["C", 0.8333, 0.6667, 0.1765], ["C", 0.8333, 0.1667, 0.1765], ["Si", 1.0, 0.5, 0.2173], ["Si", 0.1667, 0.8333, 0.2173], ["Si", 0.0, 0.0, 0.2173], ["Si", 0.1667, 0.3333, 0.2173], ["Si", 0.3333, 0.6667, 0.2173], ["Si", 0.3333, 0.1667, 0.2173], ["Si", 0.5, 0.5, 0.2173], ["Si", 0.6667, 0.8333, 0.2173], ["Si", 0.5, 1.0, 0.2173], ["Si", 0.6667, 0.3333, 0.2173], ["Si", 0.8333, 0.6667, 0.2173], ["Si", 0.8333, 0.1667, 0.2173], ["C", 0.1667, 0.6667, 0.2309], ["C", 0.3333, 0.0, 0.2309], ["C", 0.1667, 0.1667, 0.2309], ["C", 0.3333, 0.5, 0.2309], ["C", 0.5, 0.8333, 0.2309], ["C", 0.5, 0.3333, 0.2309], ["C", 0.6667, 0.6667, 0.2309], ["C", 0.8333, 0.0, 0.2309], ["C", 0.6667, 0.1667, 0.2309], ["C", 0.8333, 0.5, 0.2309], ["C", 0.0, 0.8333, 0.2309], ["C", 0.0, 0.3333, 0.2309], ["H", 0.1667, 0.6667, 0.254], ["H", 0.3333, 0.0, 0.254], ["H", 0.1667, 0.1667, 0.254], ["H", 0.3333, 0.5, 0.254], ["H", 0.5, 0.8333, 0.254], ["H", 0.5, 0.3333, 0.254], ["H", 0.6667, 0.6667, 0.254], ["H", 0.8333, 0.0, 0.254], ["H", 0.6667, 0.1667, 0.254], ["H", 0.8333, 0.5, 0.254], ["H", 0.0, 0.8333, 0.254], ["H", 0.0, 0.3333, 0.254], ["O", 0.8406, 0.1543, 0.6272], ["O", 0.422, 0.2303, 0.9106], ["O", 0.5159, 0.4763, 0.6746], ["O", 0.327, 0.7645, 0.7309], ["O", 0.2576, 0.4042, 0.9067], ["O", 0.5381, 0.5433, 0.9047], ["Sc", 0.6823, 0.6471, 0.6573], ["Sc", 0.1627, 0.4833, 0.9376], ["O", 0.3598, 0.6495, 0.6822], ["Sc", 0.0012, 0.66, 0.6522], ["O", 0.1483, 0.8318, 0.6803], ["O", 0.8178, 0.677, 0.965], ["Sc", 0.1561, 0.7211, 0.7662], ["O", 0.8757, 0.1652, 0.6839], ["O", 0.3114, 0.6441, 0.9626], ["O", 0.8438, 0.6441, 0.6826], ["O", 0.5186, 0.1173, 0.7364], ["Sc", 0.9894, 0.8323, 0.9438], ["O", 0.7701, 0.1881, 0.7863], ["Sc", 0.6609, 0.6087, 0.7573], ["Sc", 0.5196, 0.1633, 0.655], ["O", 0.814, 0.3118, 0.7365], ["O", 0.5082, 0.5259, 0.6253], ["Hf", 0.5216, 0.7133, 0.81], ["Sc", 0.3841, 0.4366, 0.8715], ["Sc", 0.3424, 0.1165, 0.8249], ["O", 0.6404, 0.1559, 0.9175], ["Sc", 0.8212, 0.4694, 0.7094], ["O", 0.6777, 0.8402, 0.6278], ["O", 0.8346, 0.7488, 0.9114], ["Hf", 0.1876, 0.5285, 0.8166], ["O", 0.5066, 0.5127, 0.9639], ["O", 0.4717, 0.0827, 0.8518], ["O", 0.2391, 0.3344, 0.6859], ["O", 0.9905, 0.4167, 0.909], ["O", 0.0177, 0.6259, 0.7288], ["O", 0.2678, 0.2556, 0.7396], ["O", 0.7652, 0.2706, 0.8544], ["O", 0.9931, 0.9917, 0.9641], ["Sc", 0.8194, 0.3481, 0.9367], ["Sc", 0.6417, 0.1227, 0.8248], ["Hf", 0.5202, 0.7667, 0.7209], ["O", 0.6349, 0.4253, 0.7336], ["O", 0.9918, 0.4838, 0.9636], ["O", 0.501, 0.9966, 0.6275], ["Sc", 0.3606, 0.352, 0.9363], ["O", 0.8202, 0.1706, 0.9629], ["Hf", 0.9152, 0.4534, 0.8717], ["O", 0.5938, 0.7604, 0.7681], ["O", 0.76, 0.4413, 0.9012], ["O", 0.4684, 0.4934, 0.7878], ["O", 0.0616, 0.7904, 0.7934], ["O", 0.6759, 0.3149, 0.6273], ["Sc", 0.0892, 0.2087, 0.715], ["Sc", 0.5786, 0.2422, 0.8826], ["O", 0.4974, 0.991, 0.965], ["O", 0.0092, 0.0034, 0.6283], ["Sc", 0.9905, 0.8041, 0.7123], ["Sc", 0.5684, 0.4378, 0.8185], ["O", 0.3368, 0.1849, 0.9654], ["Sc", 0.2768, 0.2974, 0.7832], ["O", 0.0216, 0.0029, 0.6857], ["O", 0.3263, 0.7089, 0.7961], ["O", 0.6614, 0.6574, 0.8329], ["O", 0.8372, 0.6649, 0.6267], ["O", 0.6555, 0.8118, 0.6802], ["O", 0.1653, 0.9119, 0.7395], ["Hf", 0.6519, 0.695, 0.935], ["O", 0.1536, 0.8406, 0.6268], ["Sc", 0.6418, 0.2771, 0.7631], ["O", 0.6991, 0.2855, 0.6815], ["Sc", 0.8565, 0.0066, 0.6583], ["O", 0.1232, 0.3348, 0.7972], ["O", 0.9892, 0.497, 0.6259], ["O", 0.0999, 0.3967, 0.7304], ["Sc", 0.4792, 0.1484, 0.944], ["O", 0.2169, 0.0924, 0.7916], ["O", 0.7406, 0.5288, 0.7898], ["Hf", 0.3395, 0.4791, 0.6549], ["O", 0.4995, 0.5753, 0.7271], ["O", 0.9932, 0.4961, 0.6796], ["O", 0.9682, 0.1221, 0.7553], ["O", 0.0989, 0.535, 0.8515], ["O", 0.0442, 0.5178, 0.7838], ["Sc", 0.6592, 0.9926, 0.9394], ["O", 0.1839, 0.3484, 0.6269], ["Sc", 0.7258, 0.5977, 0.8793], ["Sc", 0.869, 0.705, 0.8146], ["O", 0.8526, 0.7792, 0.7426], ["O", 0.6781, 0.9635, 0.7332], ["O", 0.3409, 0.2942, 0.8318], ["O", 0.8665, 0.8842, 0.797], ["O", 0.3511, 0.1205, 0.6835], ["Sc", 0.3455, 0.9709, 0.7147], ["O", 0.5347, 0.2276, 0.8024], ["O", 0.182, 0.3401, 0.9634], ["O", 0.566, 0.4058, 0.8616], ["O", 0.6643, 0.8381, 0.9669], ["O", 0.3387, 0.1528, 0.628], ["Sc", 0.7589, 0.9732, 0.7754], ["O", 0.6512, 0.3208, 0.9646], ["O", 0.8857, 0.6148, 0.8532], ["O", 0.1532, 0.8323, 0.9633], ["O", 0.3708, 0.5655, 0.8398], ["O", 0.6268, 0.9297, 0.8144], ["Hf", 0.1737, 0.0074, 0.657], ["Sc", 0.692, 0.1259, 0.7104], ["Sc", 0.4332, 0.3732, 0.7121], ["O", 0.6287, 0.8405, 0.9135], ["Sc", 0.4975, 0.8312, 0.6539], ["O", 0.5106, 0.9779, 0.6848], ["Sc", 0.0395, 0.9459, 0.7714], ["Sc", 0.1626, 0.5772, 0.7078], ["O", 0.3475, 0.6632, 0.6274], ["Sc", 0.866, 0.3182, 0.654], ["Hf", 0.9699, 0.3175, 0.7663]]}, "definitions": "The barrier for holes is the channel's valence edge less the insulator's, and that for electrons is the insulator's conduction edge less the channel's. By our own rule, the glass's valence edge passes over one filled level for every 20 anions, which in oxides usually puts it 0.2 to 0.7 eV under the highest, and with nitrogen can put it further. Its conduction edge passes over up to as many empty levels that are spread over fewer than ten atoms.", "run_times": ["r²SCAN and HSE06 on the channel's crystal (8 atoms): 8 s on 16 vCPUs (Intel Xeon).", "melt, quench and vibrations of the glass with PET-MAD, 6 runs (104 atoms): 899 to 1,171 s each on 4 vCPUs (Intel Xeon).", "r²SCAN relaxation of the glass in the DFT code, 6 runs (104 atoms): 169 to 584 s each on 16 vCPUs (AMD EPYC, Intel Xeon).", "levels of the glass in the DFT code, once with HSE06 and twice with dielectric-dependent PBE0, 6 runs (104 atoms): 291 to 599 s each on 16 vCPUs (AMD EPYC, Intel Xeon).", "melt and quench of the insulator on the channel with PET-MAD, 10 runs (284 atoms): 806 to 1,730 s each on 16 vCPUs (AMD EPYC, Intel Xeon).", "r²SCAN relaxation of the stack in the DFT code, 10 runs (380 atoms): 198 to 506 s each on 16 vCPUs (AMD EPYC, Intel Xeon)."]}